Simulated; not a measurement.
{"property": "capture of carriers at a defect's level", "host": "orthorhombic Si₂N₂O", "formula": "Si2N2O", "space_group": "Cmc2_1", "defect": "Sc on a site of Si", "symbol": "Sc_Si", "level": "(0/-1)", "series": ["Capture at the levels of Sc_Si in orthorhombic Si₂N₂O", "Capture at the (0/-1) level of Sc_Si in orthorhombic Si₂N₂O, alone and with a neighbouring defect", "Capture at the (0/-1) level of defects on a site of Si in orthorhombic Si₂N₂O", "Capture at the (0/-1) level of Sc on a cation's site, in several hosts"], "method": "Every value is calculated by DFT, and not measured, in our plane-wave PAW DFT code. Each is under its method's name: the screened hybrid HSE06; DD-r²SCAN, which is r²SCAN with a share of 1/ε∞ = 0.311 of unscreened exact exchange; the middle-range hybrid HISS; or plain r²SCAN, whose gap is too narrow. The cell has 160 sites, on r²SCAN's lattice, with one mean-value k-point and smooth cutoffs centred on 510 eV (HSE06 and HISS) and 540 eV (DD-r²SCAN and r²SCAN). Each charge's start came from a search of many sites, shapes and spins in r²SCAN and HSE06. HSE06 relaxed those starts. To find two states that a downhill path joins, one charge's structure is then given the other charge and relaxed. Each method relaxed both states at those spins, and followed each along the line through the minima, with closed shells kept unpolarised. Lower electronic states were searched for at both minima's structures, and not at the other points. The points take a looser SCF tolerance than the default, which moved a test's energy by under 0.2 meV. Where the carrier leaves its orbital on the defect, the difference of the two curves is extended as a straight line. Levels have Kumagai and Oba's correction (Phys. Rev. B 89, 195205), and count from that method's own band edges. The ions beyond the cell are added, as a second vibration that a point charge displaces, to the relaxation energies, Huang–Rhys factors, light, barriers and cross-sections. Cross-sections follow Alkauskas, Yan and Van de Walle (Phys. Rev. B 90, 075202), on each method's anharmonic curves. All take HSE06's electron–phonon coupling with the bands within 26 meV of the edge, uncorrected for the cell's charge, and a point charge's Sommerfeld factor at HSE06's harmonic mean mass. That analysis is by our own code. There is no spin–orbit coupling, dispersion term, vibrational entropy or narrowing of the gap by vibrations.", "lab_check": {"result": "This kind missed most of the marks that were set before it was compared with measurements. Only its levels passed. The figures are HSE06's, mostly for Si, Ge and GaN, and no gate oxide or silicon nitride was checked.", "levels": "Passed in HSE06 and DD-r²SCAN, and missed in the other two. 55 of 57 were found, and missed by 0.13 eV on average (10% of the gap), and by up to 0.67. DD-r²SCAN's missed by 0.13, HISS's by 0.18 and r²SCAN's by 0.28. Differences within a host missed by 0.14 eV, which is 90% of their mean size, though those over 0.2 eV had the right sign in 93% of pairs. The only three in oxides (Ga₂O₃ and ZnO) were all about 0.4 eV too shallow (34 to 71% of their depth). HSE06's gaps of GaN and AlN are 8% too narrow, and the other hybrids' 5 to 16% too wide. Oxides' gaps may be further off.", "relaxation_energies": "Missed. 20 were too large by 0.17 eV on average (53% of the measured mean), as an offset and not a factor, and the other hybrids' were larger still. In GaN about 0.07 eV of that comes from how the measured ones are defined. Changes within a host were good to 28%, and those over 0.1 eV had the right sign in 96% of pairs. Ten phonon energies were 37% too low, largely as they leave out the ions beyond the cell.", "light": "Missed. All 16 energies were too low, by 0.45 eV on average (17%; DD-r²SCAN's missed by 12% and HISS's by 11%) and by up to 1.3 in ZnO, though changes over 0.2 eV within a host all had the right sign. Ten widths in GaN were within 11% on average, but their order was unreliable.", "cross_sections": "Missed badly. 30 of 44 got a value. The 16 that release under three times their relaxation energy were off by a median factor of 10, and by up to 10⁵. The other 14 were off by a median factor of about 6,000, and by up to 10¹⁰ or more, nearly all too low, as were all 7 at attractive centres.", "barriers": "Missed. The cross-sections' own had a value for only 11, which missed by 0.02 eV on average, or as much as their size. Of the 16 classical barriers on the curves, 8 were under 0.1 eV, and the rest were 0.12 to 2.3 eV. So a high barrier or a small cross-section here doesn't show that the real capture is slow."}, "known_error": "A random sample, of 69 levels of 25 defects, was repeated in HSE06 in a cell about twice as large, at one k-point. In gaps over 2 eV the levels moved by 0.3% of the gap on average, the relaxation energies by 1.5% of their mean and the barriers by 5% of theirs. In narrower gaps those were 1.3%, 7% and 27%, the last mostly in a few cases. Cross-sections typically moved under twofold, but at worst by over 10⁵ (in Ge). By the later, fuller set of those repeats, about one in nine distances between the minima, and one in seven Huang–Rhys factors, moved by 10% or more. Searching 26 crossings in all coordinates changed their barriers by about 20% of their mean, and lowered 5 by over 0.1 eV. In a small cell, VASP's HSE06 repeated 172 sums of the two relaxation energies to 0.3% of their mean in the wider gaps, and to 0.5% in the narrower. In one more it ended in another electronic state, and was 55% higher. A barrier that rests on an extended curve is rough. Searching 47 defects again, with three times the random moves, found a state that was over 0.1 eV lower at 5 of their 154 stable charges (3%), all in oxides.", "definitions": "Q is the mass-weighted distance along the straight line from the higher charge's minimum (x = 0) to the lower's (x = 1). A charge's relaxation energy is its energy at the other's structure above its own minimum. Its phonon energy is from the cell's curvature along Q about that minimum, and its Huang–Rhys factor counts the phonons in its relaxation. A barrier on the curves is the least classical energy at which the two states meet, with the carrier at its band's edge. Tunnelling or a crossing off the line can make a real activation energy far lower, and a repulsive centre's field adds to it. Marcus's is (released − λ)²/4λ, for the mean relaxation energy λ, where the two are within twofold. A capture is inverted if it releases more than the final charge's relaxation energy. Light's energies are vertical ones, between the level and that band's edge. They're given where they lie in the gap and both charges keep the carrier on the defect, and don't show that it glows. A width is at half height, for a Gaussian. It takes one vibration along the line for all those in the cell, and so is narrower than they would give wherever soft and stiff ones both take part. A cross-section is for direct capture by many phonons alone, into one final structure, and is the coefficient over √(3kT/m), with the density-of-states mass. It leaves out capture through excited or hydrogen-like states, other vibrations, Auger capture and light, so a real one can be far larger. The carrier is taken to be in its band, though many oxides trap holes by themselves. A host's atom between the sites, with an empty site beside it, has sometimes just swung aside by about 1 Å, with its bonds whole. A small v is a vacancy.", "band_gap_eV": {"HSE06": 6.6, "DD-r²SCAN": 8.05, "HISS": 7.43, "r²SCAN": 5.63}, "level_above_valence_band_eV": {"HSE06": 0.83, "DD-r²SCAN": 1.73, "HISS": 1.32, "r²SCAN": 0.33}, "distance_between_the_minima_u½Å": {"HSE06": 2.02, "DD-r²SCAN": 2.07, "HISS": 2.06, "r²SCAN": 1.25}, "longest_move_of_an_atom_Å": {"HSE06": 0.22, "DD-r²SCAN": 0.23, "HISS": 0.23, "r²SCAN": 0.1}, "part_of_each_relaxation_energy_from_ions_beyond_the_cell_eV": 0.24, "states": [{"charge": 0, "net_spin_μB": 1, "structure_in_HSE06": "One Sc lies 0.41 Å from a 4-fold site of Si, with 1 O at 1.87 Å and 4 N at 1.98 to 2.86 Å.", "relaxation_is_a_rough_one_from_an_extended_curve_in": "HSE06 and r²SCAN", "relaxation_energy_eV": {"HSE06": 0.79, "DD-r²SCAN": 1.07, "HISS": 1.1, "r²SCAN": 0.39}, "phonon_energy_meV": {"HSE06": 36, "DD-r²SCAN": 40, "HISS": 41, "r²SCAN": 25}, "Huang_Rhys_factor": {"HSE06": 17.0, "DD-r²SCAN": 23.0, "HISS": 23.0, "r²SCAN": 7.7}}, {"charge": -1, "net_spin_μB": 0, "structure_in_HSE06": "One Sc lies on a 4-fold site of Si, with 1 O at 1.89 Å and 3 N at 2.00 to 2.03 Å.", "relaxation_energy_eV": {"HSE06": 1.14, "DD-r²SCAN": 1.29, "HISS": 1.31, "r²SCAN": 0.59}, "phonon_energy_meV": {"HSE06": 46, "DD-r²SCAN": 49, "HISS": 49, "r²SCAN": 45}, "Huang_Rhys_factor": {"HSE06": 21.0, "DD-r²SCAN": 23.0, "HISS": 23.0, "r²SCAN": 9.8}}], "electron_capture": {"reaction": "Sc_Si(0) + e⁻ → Sc_Si(-1)", "centre": "neutral", "energy_released_eV": {"HSE06": 5.76, "DD-r²SCAN": 6.31, "HISS": 6.11, "r²SCAN": 5.3}, "barrier_rests_on_an_extended_curve_in": "r²SCAN", "barrier_on_the_curves_eV": {"HSE06": "over 2.5", "DD-r²SCAN": "over 2.5", "HISS": "over 2.5", "r²SCAN": "over 2.5"}, "Marcus's_barrier_eV": {"HSE06": "over 2.5", "DD-r²SCAN": "over 2.5", "HISS": "over 2.5", "r²SCAN": "over 2.5"}, "emitted_light_eV": {"HSE06": 4.62, "DD-r²SCAN": 5.03, "HISS": 4.81, "r²SCAN": 4.7}, "its_width_at_0_K_eV": {"HSE06": 0.63, "DD-r²SCAN": 0.66, "HISS": 0.66, "r²SCAN": 0.56}, "absorbed_light_that_frees_the_carrier_eV": {"DD-r²SCAN": 7.39, "HISS": 7.21}, "doubts_on_the_cross_section": "In HSE06 the capture releases over three times its relaxation energy, where one vibration gives far too little, and other routes usually take over.", "direct_multiphonon_cross_section_at_300_K_cm²": {"HSE06": "under 1e-24", "DD-r²SCAN": "under 1e-24", "HISS": "under 1e-24", "r²SCAN": "under 1e-24"}, "in_HSE06": {"coupling_eV_per_u½Å": 0.024, "coupling_taken_at": "Sc_Si(0)", "Sommerfeld_factor_at_300_K": 1.0}}, "hole_capture": {"reaction": "Sc_Si(-1) + h⁺ → Sc_Si(0)", "centre": "attractive", "energy_released_eV": {"HSE06": 0.83, "DD-r²SCAN": 1.73, "HISS": 1.32, "r²SCAN": 0.33}, "barrier_rests_on_an_extended_curve_in": "HSE06, DD-r²SCAN, HISS and r²SCAN", "barrier_on_the_curves_eV": {"HSE06": 0.0, "HISS": 0.02, "r²SCAN": 0.0}, "Marcus's_barrier_eV": {"HSE06": 0.0, "DD-r²SCAN": 0.07, "HISS": 0.0, "r²SCAN": 0.01}, "emitted_light_eV": {"DD-r²SCAN": 0.66, "HISS": 0.22}, "absorbed_light_that_frees_the_carrier_eV": {"HSE06": 1.98, "DD-r²SCAN": 3.02, "HISS": 2.62, "r²SCAN": 0.93}, "doubts_on_the_cross_section": "A value over 1.8e-14 cm² passes what s-wave scattering allows at 300 K, so it only shows that the capture is very fast.", "direct_multiphonon_cross_section_at_300_K_cm²": {"HSE06": 2.6e-12, "DD-r²SCAN": 1.6e-13, "HISS": 1.8e-12, "r²SCAN": 1.2e-12}, "its_range_among_the_hybrids_in_decades": 1.2, "in_HSE06": {"coupling_eV_per_u½Å": 0.062, "coupling_taken_at": "Sc_Si(0)", "Sommerfeld_factor_at_300_K": 41.0, "coefficient_at_300_K_cm³_per_s": 2e-05, "cross_section_cm²": {"150 K": 5.4e-12, "450 K": 1.6e-12}, "its_activation_energy_near_300_K_eV": -0.03}}, "agreement_between_methods": {"the_level_lies": {"in the gap's lower half": "HSE06, DD-r²SCAN, HISS and r²SCAN"}, "the_lower_barrier_on_the_curves_is": {"the hole's": "HSE06, DD-r²SCAN, HISS and r²SCAN"}, "the_electron's_capture_is": {"inverted": "HSE06, DD-r²SCAN, HISS and r²SCAN"}, "the_hole's_capture_is": {"inverted": "HSE06, DD-r²SCAN and HISS", "not inverted": "r²SCAN"}, "range_of_λ_among_the_hybrids_as_percent_of_its_mean": 21}, "atoms_in_HSE06": {"orbital_that_takes_the_carrier": "By Löwdin's projections at x = 0.5 and one k-point, which can make like atoms differ, it has 61% on N3 (mostly p), 7% on N2 (mostly p) and 6% on N7 (mostly p), and 4% on the half of the atoms that is furthest from the defect.", "bonds_and_near_distances_that_change_most_Å_from_0_to_-1": ["N4–Sc1 2.861 → 3.108", "N3–Sc1 2.188 → 2.027", "Si1–N3 1.752 → 1.667", "N3–Si2 1.754 → 1.670", "Si1–N5 1.714 → 1.748", "Si2–N6 1.707 → 1.736"], "columns": "atom | place at x = 0, in Å from the defect's middle | move to x = 1, in Å | moments at x = 0 and 1, in μB | Bader charges likewise", "nearest_atoms": ["Sc1 | 0.00 0.00 0.00 | -0.05 -0.18 0.10 | 0.01 0.00 | 2.04 2.02", "O1 | 1.75 0.17 0.63 | -0.02 0.11 -0.07 | 0.01 0.00 | -1.54 -1.56", "N1 | -0.60 -0.53 -1.81 | 0.02 0.02 0.02 | 0.00 0.00 | -2.26 -2.27", "N2 | -1.41 1.03 0.97 | 0.01 0.01 -0.01 | 0.03 0.00 | -2.24 -2.28", "N3 | -0.60 -1.91 0.89 | 0.08 -0.08 0.01 | 0.69 0.00 | -1.67 -2.27", "N4 | -1.05 2.19 -1.51 | -0.04 0.05 -0.03 | 0.00 0.00 | -2.38 -2.39", "Si1 | -0.20 -1.99 2.60 | 0.01 -0.03 -0.06 | 0.04 0.00 | 3.23 3.23", "N5 | -0.60 -0.47 3.29 | 0.01 -0.01 -0.01 | 0.01 0.00 | -2.38 -2.39", "Si2 | -1.51 -3.16 0.06 | 0.05 0.03 0.05 | 0.04 0.00 | 3.23 3.23", "O2 | 1.38 -2.29 2.68 | 0.02 0.02 0.15 | 0.03 0.00 | -1.68 -1.69", "N6 | -1.09 -3.27 -1.59 | -0.01 0.00 0.01 | 0.01 0.00 | -2.38 -2.39", "N7 | -1.09 -4.62 0.86 | -0.06 -0.05 -0.01 | 0.04 0.00 | -2.37 -2.39"]}, "curves_in_HSE06": {"columns": "x | Q in u½Å | the cell's energy in eV above its own minimum, of Sc_Si(0) | of Sc_Si(-1). Brackets mark a point that the curve leaves out, as one charge's electrons are changing their state there or before it, and a dash one that wasn't obtained.", "points": ["-1.94 | -3.92 | 2.612 | 6.599", "-1.44 | -2.91 | 1.409 | 4.672", "-0.95 | -1.92 | 0.606 | 3.103", "-0.47 | -0.96 | 0.147 | 1.852", "0.00 | 0.00 | 0.000 | 0.903", "0.25 | 0.51 | 0.040 | 0.525", "0.50 | 1.01 | 0.152 | 0.241", "0.75 | 1.52 | 0.314 | 0.063", "1.00 | 2.02 | (0.467) | 0.000", "1.38 | 2.78 | (0.707) | 0.156", "1.73 | 3.50 | (1.177) | 0.618", "2.09 | 4.21 | – | 1.417", "2.44 | 4.94 | – | 2.616"]}, "host_crystal": {"primitive_cell_Å": ["0.0000 0.0000 4.8559", "4.4423 2.7505 0.0000", "-4.4423 2.7505 0.0000"], "supercell_matrix": [[-2, 2, 1], [-2, -2, -1], [0, -2, 1]], "nearest_image_Å": 13.5, "means_over_directions_in_r²SCAN": {"optical_permittivity": 3.21, "static_permittivity": 5.98, "mean_longitudinal_optical_phonon_meV": 130}, "masses_of_one_band_and_valley_in_HSE06": {"electron": {"density_of_states": 0.46, "harmonic_mean": 0.46}, "hole": {"density_of_states": 2.3, "harmonic_mean": 2.3}}}, "run_times": ["HSE06 relaxation and search for lower electronic states in our DFT code, 3 runs (160 atoms): 17 to 21 s each on one H100.", "HSE06 in our DFT code: both charges' relaxations, the points of both curves, and the searches for lower electronic states (160 atoms): 136 s on one H100.", "HSE06 relaxation of the perfect supercell, and band edges in the primitive cell, in our DFT code (160 atoms): 15 s on one H200.", "HSE06 electron–phonon couplings with the band edges in our DFT code (160 atoms): 119 s on one H100.", "DD-r²SCAN in our DFT code: both charges' relaxations, the points of both curves, and the searches for lower electronic states (160 atoms): 198 s on one H100.", "DD-r²SCAN relaxation of the perfect supercell, and band edges in the primitive cell, in our DFT code (160 atoms): 26 s on one H200.", "HISS in our DFT code: both charges' relaxations, the points of both curves, and the searches for lower electronic states (160 atoms): 260 s on one H100.", "HISS relaxation of the perfect supercell, and band edges in the primitive cell, in our DFT code (160 atoms): 36 s on one H200.", "r²SCAN in our DFT code: both charges' relaxations, the points of both curves, and the searches for lower electronic states (160 atoms): 637 s on 32 vCPUs (AMD EPYC 9755).", "r²SCAN relaxation of the perfect supercell, and band edges in the primitive cell, in our DFT code (160 atoms): 18 s on 32 vCPUs (AMD EPYC)."]}